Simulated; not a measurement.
{"series": "SiICH2CHCH2* → CH2CHCH2* + SiI*, on the clean faces of conductors", "what_changes": "the face", "about": "These values are gathered from the members' own records, and the series may have further members that aren't given here. A pair of members is compared in the methods that have both. The methods disagree on it if two put it in opposite orders, each by more than any stated margin, and it's otherwise too close to tell if one is within that margin. Signs are counted likewise. A percentage is null where the mean size is within the margin. Agreement between methods doesn't show that they're right.", "quantities": [{"quantity": "the reaction's energy, in eV", "methods_and_checks": ["Plane-wave PAW DFT. rev-vdW-DF2 made the structures and vibrations, from starts that learned potentials proposed, and r²SCAN+rVV10, optB88-vdW and RPBE are single points on those structures. optB88-vdW is close kin to rev-vdW-DF2, so their agreement shows little, and RPBE has no dispersion, so it binds large fragments too weakly. A star marks what is adsorbed. Each fragment is alone in its cell on a clean face, where a film that grows is crowded and rough. Energies are electronic, with no zero-point energy unless they say so. Against 9 binding energies of H, O and small molecules on Ru, Rh and Ir, derived from measurements, the mean absolute error was 0.33 eV (29% of the mean size) in rev-vdW-DF2, 0.49 (43%) in r²SCAN+rVV10, 0.33 (29%) in optB88-vdW and 0.29 (25%) in RPBE. In rev-vdW-DF2, all of them were too strong. RPBE's error is mostly that of NH₃ and two alkanes, which it binds too weakly or not at all. In rev-vdW-DF2, 7 differences between them of over 0.2 eV (0.61 on average) were 25% off, and 100% had the right sign. So rev-vdW-DF2 missed our pass mark (0.2 eV and 25%, with differences under 50% off and 85% right in sign). Trends between faces are barely tested. No measured case had a halogen, a precursor or a large ligand, or was on Mo or a compound."], "members": [{"member": "CoSi(100)", "rev-vdW-DF2": 0.21, "r²SCAN+rVV10": 0.25, "optB88-vdW": 0.16, "RPBE": 0.15}, {"member": "CoSi₂(110)", "note": "SiICH2CHCH2* moves an atom of the slab by 0.83 Å, so it doesn't simply lie on the face as that was cut.", "rev-vdW-DF2": 0.02, "r²SCAN+rVV10": -0.24, "optB88-vdW": 0.26, "RPBE": -0.15}, {"member": "CoSi₂(111)", "rev-vdW-DF2": 0.05, "r²SCAN+rVV10": -0.21, "optB88-vdW": 0.22, "RPBE": -0.21}, {"member": "IrSi(011)", "rev-vdW-DF2": 0.26, "r²SCAN+rVV10": 0.41, "optB88-vdW": 0.18, "RPBE": 0.18}, {"member": "MnP-type RhSi(011)", "rev-vdW-DF2": 0.3, "r²SCAN+rVV10": 0.33, "optB88-vdW": 0.28, "RPBE": -0.07}, {"member": "NiSi(010)", "rev-vdW-DF2": 0.03, "r²SCAN+rVV10": -0.02, "optB88-vdW": 0.04, "RPBE": -0.19}, {"member": "NiSi(111)", "note": "SiICH2CHCH2* moves an atom of the slab by 1.12 Å, so it doesn't simply lie on the face as that was cut.", "rev-vdW-DF2": -0.72, "r²SCAN+rVV10": -0.9, "optB88-vdW": -0.68, "RPBE": -0.76}, {"member": "NiSi₂(111)", "rev-vdW-DF2": 0.33, "r²SCAN+rVV10": 0.44, "optB88-vdW": 0.31, "RPBE": 0.3}, {"member": "PtSi(011)", "rev-vdW-DF2": 0.22, "r²SCAN+rVV10": 0.25, "optB88-vdW": 0.29, "RPBE": 0.21}, {"member": "δ-Ni₂Si(100)", "note": "SiI* is 0.16 eV higher in rev-vdW-DF2 in the lowest pose found with no bond past the usual limit.", "rev-vdW-DF2": 0.1, "r²SCAN+rVV10": 0.13, "optB88-vdW": 0.13, "RPBE": 0.16}]}, {"quantity": "the barrier, as the rise from the reactants to the highest of them, the top and the products, in eV"}]}